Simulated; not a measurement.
{"formula": "ZrTaNi6", "space_group": "P-6m2", "property": "relaxed structure and formation energy", "method": {"name": "r²SCAN", "program": "dft", "known_error": "On alloys and other crystals with few anions or none in our tests, it missed measured formation enthalpies by 0.05 eV per atom and volumes by 1.5% on average. Its competing phases and elements may have used any of our builds. Put on one zero, their energies agreed within 0.13 meV per atom in nine of ten, but about one magnetic run in fifty ended in another state."}, "notes": ["A learned potential took the relaxation's first steps, and DFT finished it. No distortion of lower symmetry was looked for, except any that an order of spins or orbitals brings, so the crystal may be unstable against one.", "The values with spin–orbit coupling rest on a further run, with no atom moved. All the others leave it out.", "The hull is built from a list of measured and predicted phases of these elements, in the same method. Most of those were relaxed by a learned potential and then loosely by DFT, which in a few left the potential's cell as it was.", "In our tests the cohesive energies of 22 transition metals missed by 0.4 eV per atom on average, and a compound carries its elements' errors in proportion.", "The states at the Fermi level are averaged over about 0.1 eV.", "A label such as Ni1 counts that element's sites, in the structure's order.", "The formation energy is relative to ω-Zr (lower in r²SCAN than its usual form), bcc Ta and ferromagnetic fcc Ni.", "Our list of phases has no other structure of this formula, so none was compared."], "structure": {"cell": {"a": 5.167, "c": 4.278}, "sites": [["Zr", "1a", 0, 0, 0], ["Ta", "1d", "1/3", "2/3", 0.5], ["Ni", "3j", 0.5044, 0.4956, 0], ["Ni", "3k", 0.8238, 0.1762, 0.5]], "relaxed_in": "r²SCAN", "before_relaxation": {"source": "a calculated one, made by putting other elements into a structure from the Materials Project or the Crystallography Open Database and relaxing it with the learned potential PET-OMat", "space_group": "P-6m2", "cell": {"a": 5.202, "c": 4.31}, "sites": [["Zr", "1a", 0, 0, 0], ["Ta", "1d", "1/3", "2/3", 0.5], ["Ni", "3j", 0.5043, 0.4957, 0], ["Ni", "3k", 0.8241, 0.1759, 0.5]]}}, "values": {"formation_energy_eV_per_atom": -0.381, "energy_above_hull_meV_per_atom": 11, "cohesive_energy_eV_per_atom": 5.58, "band_gap_eV": 0.0, "states_at_fermi_level_per_eV_per_atom": 0.41, "unenhanced_sommerfeld_coefficient_mJ_per_K2_per_mol_of_atoms": 0.98, "density_g_per_cm3": 10.48, "volume_Å3_per_atom": 12.36, "magnetic_order": "none", "formation_energy_with_spin_orbit_eV_per_atom": -0.383, "band_gap_with_spin_orbit_eV": 0.0, "states_at_fermi_level_with_spin_orbit_per_eV_per_atom": 0.42, "dimensions_of_bonding": 3, "is_polar": false, "nearest_neighbours_Å": {"Ni–Ni": 2.44, "Ta–Ni": 2.58, "Zr–Ni": 2.58}, "neighbours": {"Zr": "12 Ni (6 at 2.58 and 6 at 2.66 Å) [anticuboctahedron]", "Ta": "12 Ni (6 at 2.58 and 6 at 2.63 Å) [anticuboctahedron]", "Ni1": "8 Ni (2 at 2.51, 4 at 2.57 and 2 at 2.65 Å), 2 Zr at 2.58 Å and 2 Ta at 2.63 Å [anticuboctahedron]", "Ni2": "8 Ni (2 at 2.44, 4 at 2.57 and 2 at 2.73 Å), 2 Ta at 2.58 Å and 2 Zr at 2.66 Å [anticuboctahedron]"}, "shortest_distances_of_other_pairs_Å": {"Zr–Ta": 3.67}, "lowest_mixture_of_other_formulas": [{"formula": "TaNi3", "space_group": "I4/mmm", "share_of_atoms": 0.5, "formation_energy_eV_per_atom": -0.341, "structure_is_from": "the Materials Project"}, {"formula": "ZrNi3", "space_group": "P6_3/mmc", "share_of_atoms": 0.5, "formation_energy_eV_per_atom": -0.441, "structure_is_from": "the Materials Project"}], "energy_above_that_mixture_meV_per_atom": 11}, "notes_on_the_results": {"notes": ["No lower state came from starting with parallel spins."]}, "run_times": {"relaxation_and_ground_state": ["The learned potential PET-OMat, first guess at the structure, which DFT may not use (8 atoms): 12 s on 4 vCPUs (AMD EPYC).", "r²SCAN single point, 5 runs (8 atoms): from 5 s (392 k-points, light settings) to 16 s (392 k-points, spin-polarised, light settings) on 4 vCPUs (AMD EPYC), summing to 59 s.", "r²SCAN relaxation (8 atoms, 441 k-points, 5 steps): 17 s on 4 vCPUs (AMD EPYC).", "r²SCAN relaxation (8 atoms, 1,200 k-points, 4 steps): 13 s on 16 vCPUs (AMD EPYC).", "r²SCAN single point with band energies (8 atoms, 576 k-points, bands at 192 k-points): 33 s on 4 vCPUs (AMD EPYC).", "r²SCAN single point with density of states (8 atoms, 252 k-points, 2,016-point k-mesh for the density of states): 23 s on 4 vCPUs (AMD EPYC).", "r²SCAN+SOC single point with density of states (8 atoms, 252 k-points, 2,016-point k-mesh for the density of states): 24 s on 16 vCPUs (AMD EPYC).", "Together these used 19 vCPU-minutes."]}}